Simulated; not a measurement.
{"formula": "Al2GeO4(OH)2", "space_group": "C2/c", "property": "orbital make-up of the electronic states", "method": {"name": "r²SCAN, with Löwdin's projections of the states", "program": "our DFT code", "known_error": "In our tests on 61 crystals, our DFT code and VASP agreed within 0.05 eV on a centre and 1 point on a share nine times in ten, but another choice of orbitals often changes a share by 10 to 60% of itself, and typically moves a centre by 0.1 eV, or by 0.3 for an early metal's d and 0.7 for a metal's p."}, "notes": ["Our DFT code projects the states on free atoms' orbitals, made orthogonal by Löwdin's method, and our own script averages over energy, so counts and shares are approximate.", "A shell's centre is the mean energy of the middle 80% of its filled states, over all its element's atoms, and its marks are the means around their 10% and 90% points. Its count includes its share of the bonds, so a formally empty shell has one too.", "What a shell has below the lowest energy that is counted, as in the 2s bands of N, O and F, is left out, so its count can be short.", "Energies are from the valence-band top, and states are counted down to −12 eV, or −17 for Ge 4s. A shell may have gaps between its marks, so its centre is a mean and needn't be a level. Weight in a distant band can pull a mark far out, and the centre too.", "The shares of the highest filled and the lowest empty state are means over any states that are degenerate with them. Those within 0.3 eV can differ, since a flatter band nearby can outweigh that state.", "The remaining notes are on the crystal's structure and ground state.", "The gap in r²SCAN is typically 20 to 30% too narrow, by our tests."], "caution": "Some of these results are doubtful; see the notes after them.", "structure": {"cell": {"a": 5.324, "b": 8.405, "c": 8.954, "beta": 102.29}, "sites": [["Al", "8f", 0.0774, 0.134, 0.4139], ["Ge", "4e", 0, 0.778, 0.25], ["O", "8f", 0.0701, 0.0921, 0.91], ["O", "8f", 0.0955, 0.3492, 0.4594], ["O", "8f", 0.2284, 0.1552, 0.2376], ["H", "8f", 0.0664, 0.4039, 0.0505]], "relaxed_in": "r²SCAN", "starting_structure": "a calculated one from the Materials Project"}, "values": {"filled_shells": {"Al 3p": {"electrons_per_atom": 0.7, "centre_eV": -3.66, "lower_mark_eV": -6.6, "upper_mark_eV": -1.7}, "Ge 4s": {"electrons_per_atom": 0.6, "centre_eV": -7.24, "lower_mark_eV": -7.9, "upper_mark_eV": -4.8}, "Ge 4p": {"electrons_per_atom": 1.0, "centre_eV": -4.06, "lower_mark_eV": -5.7, "upper_mark_eV": -2.1}, "O 2p": {"electrons_per_atom": 5.1, "centre_eV": -2.46, "lower_mark_eV": -6.1, "upper_mark_eV": -0.3}, "H 1s": {"electrons_per_atom": 0.3, "centre_eV": -5.88, "lower_mark_eV": -7.4, "upper_mark_eV": -3.6}}, "shares_within_0.3_eV_of_the_valence_band_top_percent": {"O 2p": 98, "the rest": 2}, "shares_within_0.3_eV_of_the_conduction_band_bottom_percent": {"Ge 4s": 33, "O 2p": 13, "H 1s": 5, "Al 3p": 4, "Ge 4p": 1, "the rest": 45}, "shares_of_the_highest_filled_state_percent": {"O 2p": 98, "the rest": 1}, "shares_of_the_lowest_empty_state_percent": {"Ge 4s": 33, "O 2p": 11, "H 1s": 6, "Al 3p": 2, "the rest": 49}}, "ground_state": {"method": "r²SCAN", "program": "our DFT code", "energy_above_hull_meV_per_atom": 7, "magnetic_order": "none"}, "notes_on_the_results": {"notes": ["The rest of the states lies in shells that aren't named, such as most elements' outer s, or in no orbital, as between the atoms. At the conduction-band bottom it is so large that the named shells are a poor description."]}, "run_times": {"this_property": ["Our DFT code, r²SCAN single point with density of states (22 atoms, 108 k-points, 1,183-point k-mesh for the density of states): 29 s on 16 vCPUs (AMD EPYC)."]}}